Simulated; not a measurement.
{"formula": "BaMg3Ag", "space_group": "P6_3/mmc", "property": "relaxed structure and formation energy", "method": {"name": "r²SCAN", "program": "dft", "known_error": "On alloys and other crystals with few anions or none in our tests, it missed measured formation enthalpies by 0.05 eV per atom and volumes by 1.5% on average. Its competing phases and elements may have used any of our builds. Put on one zero, their energies agreed within 0.13 meV per atom in nine of ten, but about one magnetic run in fifty ended in another state."}, "notes": ["A learned potential took the relaxation's first steps, and DFT finished it. No distortion of lower symmetry was looked for, except any that an order of spins or orbitals brings, so the crystal may be unstable against one.", "The hull is built from a list of measured and predicted phases of these elements, in the same method. Most of those were relaxed by a learned potential and then loosely by DFT, which in a few left the potential's cell as it was.", "In our tests the cohesive energies of 22 transition metals missed by 0.4 eV per atom on average, and a compound carries its elements' errors in proportion.", "The states at the Fermi level are averaged over about 0.1 eV.", "The formation energy is relative to bcc Ba, hcp Mg and fcc Ag.", "Our list of phases has no other structure of this formula, so none was compared."], "structure": {"cell": {"a": 7.27, "c": 6.185}, "sites": [["Ba", "2c", "1/3", "2/3", 0.25], ["Mg", "6h", 0.8181, 0.6362, 0.25], ["Ag", "2a", 0, 0, 0]], "relaxed_in": "r²SCAN", "before_relaxation": {"source": "a calculated one from the Alexandria database", "space_group": "P6_3/mmc", "cell": {"a": 7.35, "c": 6.075}, "sites": [["Ba", "2c", "1/3", "2/3", 0.25], ["Mg", "6h", 0.8152, 0.6304, 0.25], ["Ag", "2a", 0, 0, 0]]}}, "values": {"formation_energy_eV_per_atom": -0.06, "energy_above_hull_meV_per_atom": 105, "cohesive_energy_eV_per_atom": 2.07, "band_gap_eV": 0.0, "states_at_fermi_level_per_eV_per_atom": 0.8, "unenhanced_sommerfeld_coefficient_mJ_per_K2_per_mol_of_atoms": 1.87, "density_g_per_cm3": 3.73, "volume_Å3_per_atom": 28.31, "magnetic_order": "none", "dimensions_of_bonding": 3, "is_polar": false, "nearest_neighbours_Å": {"Mg–Ag": 2.76, "Ba–Mg": 3.63}, "neighbours": {"Ba": "12 Mg (6 at 3.63 and 6 at 3.64 Å) [anticuboctahedron]", "Mg": "2 Ag at 2.76 Å (68° apart), 2 Mg at 3.30 Å and 4 Ba (2 at 3.63 and 2 at 3.64 Å)", "Ag": "6 Mg at 2.76 Å and 2 Ag at 3.09 Å"}, "lowest_mixture_of_other_formulas": [{"formula": "BaMg2Ag", "space_group": "Cmcm", "share_of_atoms": 0.571, "formation_energy_eV_per_atom": -0.19, "structure_is_from": "Alexandria"}, {"formula": "BaMg9Ag2", "space_group": "I4_1/amd", "share_of_atoms": 0.343, "formation_energy_eV_per_atom": -0.14, "structure_is_from": "Alexandria"}, {"formula": "BaMg2", "space_group": "P6_3/mmc", "share_of_atoms": 0.086, "formation_energy_eV_per_atom": -0.097, "structure_is_from": "the Materials Project"}], "energy_above_that_mixture_meV_per_atom": 105}, "notes_on_the_results": {"notes": ["No moments survive from a start with parallel spins. The first, coarse run had moments, which died in the relaxation."]}, "run_times": {"relaxation_and_ground_state": ["The learned potential PET-MAD, first guess at the structure, which DFT may not use (10 atoms): 14 s on 4 vCPUs (AMD EPYC).", "r²SCAN single point, 4 runs (10 atoms): from 8 s (150 k-points, light settings) to 25 s (4×4×4 k-mesh, spin-polarised) on 4 vCPUs (Intel Xeon), summing to 68 s.", "r²SCAN relaxation, 3 runs (10 atoms): from 26 s (392 k-points, 8 steps) to 37 s (150 k-points, spin-polarised, 8 steps) on 16 vCPUs (Intel Xeon), summing to 96 s.", "r²SCAN single point with band energies (10 atoms, 252 k-points, bands at 92 k-points): 11 s on 16 vCPUs (Intel Xeon).", "Together these used 34 vCPU-minutes."]}}